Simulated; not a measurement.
{"formula": "YPd4Sn6", "space_group": "I-42m", "property": "Mössbauer parameters", "of": {"nucleus": "119Sn"}, "method": {"name": "r²SCAN", "program": "dft", "known_error": "In our tests its isomer shifts missed 27 measured ones by 0.12 mm/s on average, and its splittings were typically a quarter off, and too large for tin(II)."}, "notes": ["The parameters are for atoms at rest. Velocities are for the γ ray of 23.87 keV. The splitting has the sign of eQVzz, for the excited level's tabulated quadrupole moment Q of −132 mb (Stone, IAEA, INDC(NDS)-0833, 2021). A site's number counts its element's sites in the structure's order.", "The isomer shift is against CaSnO₃ or SnO₂, from the density at the nucleus by a straight line that is fitted to the measured shifts of 27 sites. How well it ranks similar crystals hasn't been tested.", "Spin–orbit coupling is left out, which can move the gradients at and beside Sn. In our tests it moved some heavy elements' by next to nothing, and Bi's in Bi₂Se₃ by over half."], "values": {"sites": {"Sn1": {"isomer_shift_mm_per_s": 1.94, "quadrupole_splitting_mm_per_s": -1.81, "Vzz_1e21_V_per_m2": 21.7, "asymmetry": 0.2, "Vzz_axis": "along c"}, "Sn2": {"isomer_shift_mm_per_s": 2.2, "quadrupole_splitting_mm_per_s": 1.39, "Vzz_1e21_V_per_m2": -15.7, "asymmetry": 0.65, "Vzz_axis": "at 25° to its shortest bond (to Pd)"}}, "mean_isomer_shift_mm_per_s": 2.11}, "structure": {"cell": {"a": 7.13, "c": 9.767}, "sites": [["Y", "2a", 0, 0, 0], ["Pd", "8i", 0.1974, 0.1974, 0.4276], ["Sn", "4c", 0, 0.5, 0], ["Sn", "8i", 0.1551, 0.1551, 0.7051]], "relaxed_in": "r²SCAN", "starting_structure": "a calculated one from the Alexandria database"}, "ground_state": {"method": "r²SCAN", "program": "dft", "energy_above_hull_meV_per_atom": 101, "magnetic_order": "none"}, "notes_on_the_results": {"notes": ["By Löwdin's projections, Sn1's valence shell holds 1.43 s and 2.68 p electrons, of which the p orbital along the axis of Vzz holds 0.73 electrons, and the two across it 0.97 each on average; Sn2's valence shell holds 1.51 s and 2.61 p electrons, of which the p orbital along the axis of Vzz holds 0.99 electrons, and the two across it 0.81 each on average. These counts move charge from anions to cations, so they compare only between sites with like neighbours, and to about 0.03 electron. In our tests such counts followed large changes of a gradient, but not always those of about 10%. In a few test crystals an s electron was worth about +3.6 mm/s of shift, and a p electron −0.4.", "The remaining notes are on the crystal's structure and ground state.", "The crystal's relaxation began in space group Fmm2 with 11 atoms in the primitive cell, and ended within 0.03 Å of the higher symmetry of space group I-42m."]}, "run_times": {"this_property": ["r²SCAN single point with electric field gradients (11 atoms, 9×9×9 k-mesh): 18 s on 16 vCPUs (AMD EPYC).", "r²SCAN single point with electric field gradients (11 atoms, 7×7×7 k-mesh): 57 s on 4 vCPUs (Intel Xeon).", "r²SCAN single point (11 atoms, 7×7×7 k-mesh): 91 s on 4 vCPUs (Intel Xeon).", "Together these used 15 vCPU-minutes."]}}